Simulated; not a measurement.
{"series": "Rh(CH2CHCH2)* + H* → Rh* + CH3CHCH2*, on the clean faces of conductors", "what_changes": "the face", "about": "These values are gathered from the members' own records, and the series may have further members that aren't given here. A pair of members is compared in the methods that have both. The methods disagree on it if two put it in opposite orders, each by more than any stated margin, and it's otherwise too close to tell if one is within that margin. Signs are counted likewise. A percentage is null where the mean size is within the margin. Agreement between methods doesn't show that they're right.", "quantities": [{"quantity": "the reaction's energy, in eV", "methods_and_checks": ["Plane-wave PAW DFT. rev-vdW-DF2 made the structures and vibrations, from starts that learned potentials proposed, and r²SCAN+rVV10, optB88-vdW and RPBE are single points on those structures. optB88-vdW is close kin to rev-vdW-DF2, so their agreement shows little, and RPBE has no dispersion, so it binds large fragments too weakly. A star marks what is adsorbed. Each fragment is alone in its cell on a clean face, where a film that grows is crowded and rough. Energies are electronic, with no zero-point energy unless they say so. Against 9 binding energies of H, O and small molecules on Ru, Rh and Ir, derived from measurements, the mean absolute error was 0.33 eV (29% of the mean size) in rev-vdW-DF2, 0.49 (43%) in r²SCAN+rVV10, 0.33 (29%) in optB88-vdW and 0.29 (25%) in RPBE. In rev-vdW-DF2, all of them were too strong. RPBE's error is mostly that of NH₃ and two alkanes, which it binds too weakly or not at all. In rev-vdW-DF2, 7 differences between them of over 0.2 eV (0.61 on average) were 25% off, and 100% had the right sign. So rev-vdW-DF2 missed our pass mark (0.2 eV and 25%, with differences under 50% off and 85% right in sign). Trends between faces are barely tested. No measured case had a halogen, a precursor or a large ligand, or was on Mo or a compound. In all 26 whole reactions that were checked against tabulated enthalpies (of metal halides, carbonyls and RuO₄), all four methods put the way from the gaseous precursor to the film too far uphill, by a mean 1.6 to 1.9 eV a molecule (47% to 57% of the mean size). Their spread doesn't show this error, and how it's shared among the steps is unknown."], "members": [{"member": "MnP-type RhSi(011)", "rev-vdW-DF2": 0.77, "r²SCAN+rVV10": 0.92, "optB88-vdW": 0.68, "RPBE": 0.72}, {"member": "Rh(100)", "rev-vdW-DF2": 0.33, "r²SCAN+rVV10": 0.42, "optB88-vdW": 0.26, "RPBE": 0.19}, {"member": "Rh(111)", "rev-vdW-DF2": 0.55, "r²SCAN+rVV10": 0.57, "optB88-vdW": 0.48, "RPBE": 0.74}, {"member": "Rh(211)", "rev-vdW-DF2": 0.33, "r²SCAN+rVV10": 0.43, "optB88-vdW": 0.26, "RPBE": 0.14}, {"member": "RhAl(110)", "rev-vdW-DF2": 0.4, "r²SCAN+rVV10": 0.5, "optB88-vdW": 0.34, "RPBE": 0.42}], "agreement": {"margin": 0.05, "all methods but RPBE": {"on_each_member's_sign": {"agree": 5, "disagree": 0}, "on_each_pair's_order": {"agree": 9, "disagree": 0, "too_close_to_tell": 1}}, "all methods": {"on_each_member's_sign": {"agree": 5, "disagree": 0}, "on_each_pair's_order": {"agree": 8, "disagree": 0, "too_close_to_tell": 2}}, "r²SCAN+rVV10 against rev-vdW-DF2": {"on_each_member's_sign": {"agree": 5, "disagree": 0}, "on_each_pair's_order": {"agree": 9, "disagree": 0, "too_close_to_tell": 1}, "mean_difference": 0.092, "mean_absolute_difference_as_percent_of_the_mean_size": 19.3, "mean_absolute_difference_in_changes_between_members_as_percent_of_their_mean_size": 24.5}, "optB88-vdW against rev-vdW-DF2": {"on_each_member's_sign": {"agree": 5, "disagree": 0}, "on_each_pair's_order": {"agree": 9, "disagree": 0, "too_close_to_tell": 1}, "mean_difference": -0.072, "mean_absolute_difference_as_percent_of_the_mean_size": 15.1, "mean_absolute_difference_in_changes_between_members_as_percent_of_their_mean_size": 5.5}, "RPBE against rev-vdW-DF2": {"on_each_member's_sign": {"agree": 5, "disagree": 0}, "on_each_pair's_order": {"agree": 8, "disagree": 0, "too_close_to_tell": 2}, "mean_difference": -0.034, "mean_absolute_difference_as_percent_of_the_mean_size": 24.8, "mean_absolute_difference_in_changes_between_members_as_percent_of_their_mean_size": 83.6}}}, {"quantity": "the barrier, as the rise from the reactants to the highest of them, the top and the products, in eV", "methods_and_checks": ["Plane-wave PAW DFT. rev-vdW-DF2 made the structures and vibrations, from starts that learned potentials proposed, and r²SCAN+rVV10, optB88-vdW and RPBE are single points on those structures. optB88-vdW is close kin to rev-vdW-DF2, so their agreement shows little, and RPBE has no dispersion, so it binds large fragments too weakly. A star marks what is adsorbed. Each fragment is alone in its cell on a clean face, where a film that grows is crowded and rough. Energies are electronic, with no zero-point energy unless they say so. Against 15 barriers of small molecules on Ru, Rh, Ir and NiAl, derived from measurements (three are those of functionals that match molecular beams, one of them RPBE), the mean absolute error was 0.41 eV (46% of the mean size) in rev-vdW-DF2, 0.50 (55%) in r²SCAN+rVV10, 0.35 (39%) in optB88-vdW and 0.16 (18%) in RPBE. On average rev-vdW-DF2 put the 7 from the gas 0.56 eV (77%) too low, the 5 splittings on the surface 0.29 eV (31%) too low and the 3 recombinations 0.28 eV (22%) too high. In rev-vdW-DF2, 29 differences between them of over 0.2 eV (0.87 on average) were 58% off, and 86% had the right sign. So rev-vdW-DF2 missed our pass mark (0.2 eV and 25%, with differences under 50% off and 85% right in sign). RPBE met it. Trends between faces are barely tested. No measured case had a halogen, a precursor or a large ligand, or was on Mo or a silicide. In all 26 whole reactions that were checked against tabulated enthalpies (of metal halides, carbonyls and RuO₄), all four methods put the way from the gaseous precursor to the film too far uphill, by a mean 1.6 to 1.9 eV a molecule (47% to 57% of the mean size). Their spread doesn't show this error, and how it's shared among the steps is unknown."], "members": [{"member": "Rh(100)", "rev-vdW-DF2": 0.7, "r²SCAN+rVV10": 0.77, "optB88-vdW": 0.72, "RPBE": 0.56}, {"member": "Rh(111)", "rev-vdW-DF2": 0.74, "r²SCAN+rVV10": 0.74, "optB88-vdW": 0.68, "RPBE": 0.99}, {"member": "Rh(211)", "rev-vdW-DF2": 0.65, "r²SCAN+rVV10": 0.73, "optB88-vdW": 0.64, "RPBE": 0.55}, {"member": "RhAl(110)", "rev-vdW-DF2": 0.71, "r²SCAN+rVV10": 0.78, "optB88-vdW": 0.67, "RPBE": 0.88}], "agreement": {"margin": 0.05, "all methods but RPBE": {"on_each_member's_sign": {"agree": 4, "disagree": 0}, "on_each_pair's_order": {"agree": 0, "disagree": 0, "too_close_to_tell": 6}}, "all methods": {"on_each_member's_sign": {"agree": 4, "disagree": 0}, "on_each_pair's_order": {"agree": 0, "disagree": 0, "too_close_to_tell": 6}}, "r²SCAN+rVV10 against rev-vdW-DF2": {"on_each_member's_sign": {"agree": 4, "disagree": 0}, "on_each_pair's_order": {"agree": 0, "disagree": 0, "too_close_to_tell": 6}, "mean_difference": 0.055, "mean_absolute_difference_as_percent_of_the_mean_size": 7.9, "mean_absolute_difference_in_changes_between_members_as_percent_of_their_mean_size": null}, "optB88-vdW against rev-vdW-DF2": {"on_each_member's_sign": {"agree": 4, "disagree": 0}, "on_each_pair's_order": {"agree": 0, "disagree": 0, "too_close_to_tell": 6}, "mean_difference": -0.0225, "mean_absolute_difference_as_percent_of_the_mean_size": 4.6, "mean_absolute_difference_in_changes_between_members_as_percent_of_their_mean_size": null}, "RPBE against rev-vdW-DF2": {"on_each_member's_sign": {"agree": 4, "disagree": 0}, "on_each_pair's_order": {"agree": 2, "disagree": 0, "too_close_to_tell": 4}, "mean_difference": 0.045, "mean_absolute_difference_as_percent_of_the_mean_size": 23.6, "mean_absolute_difference_in_changes_between_members_as_percent_of_their_mean_size": null}}}]}